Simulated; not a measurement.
{"formula": "NbVSb4", "space_group": "Cm", "property": "Mössbauer parameters", "of": {"nucleus": "121Sb"}, "method": {"name": "r²SCAN", "program": "dft", "known_error": "In our tests its isomer shifts missed 16 measured ones by 0.5 mm/s on average, and its quadrupole couplings missed 83 measured ones of various elements, three of them Sb's, by 10% in the median."}, "notes": ["The parameters are for atoms at rest. Velocities are for the γ ray of 37.13 keV. The coupling is eQVzz, for the ground level's tabulated quadrupole moment Q of −543 mb (Stone, IAEA, INDC(NDS)-0833, 2021). A site's number counts its element's sites in the structure's order.", "The hyperfine field rests on the calculated magnetic order, leaves out its orbital and dipolar parts, and isn't given as a value. At Sb in Pd₂MnSb it was 15% too large (Phys. Rev. C 13, OSTI 7362589).", "The isomer shift is against InSb, from the density at the nucleus by a straight line that is fitted to the measured shifts of 16 sites. In our tests that line put InSb itself at +0.47 mm/s, and not at zero. How well it ranks similar crystals hasn't been tested.", "Spin–orbit coupling is left out, which can move the gradients at and beside Sb. In our tests it moved some heavy elements' by next to nothing, and Bi's in Bi₂Se₃ by over half.", "The gradients are those of the magnetic state, whose order, uneven filling of the orbitals or slight distortion can give a site a gradient or an asymmetry that the structure's symmetry forbids."], "caution": "The crystal's structure or ground state is in some doubt; see the notes after the results.", "structure": {"cell": {"a": 10.166, "b": 3.645, "c": 8.241, "beta": 120.5}, "sites": [["Nb", "2a", 0, 0, 0], ["V", "2a", 0.3013, 0, 0.3797], ["Sb", "2a", 0.2962, 0, 0.7198], ["Sb", "2a", 0.5587, 0, 0.304], ["Sb", "2a", 0.7493, 0, 0.0869], ["Sb", "2a", 0.9929, 0, 0.6412]], "relaxed_in": "r²SCAN", "starting_structure": "a calculated one from the Open Quantum Materials Database"}, "values": {"sites": {"Sb1": {"isomer_shift_mm_per_s": -0.23, "quadrupole_coupling_mm_per_s": 8.64, "Vzz_1e21_V_per_m2": -19.7, "asymmetry": 0.8, "Vzz_axis": "at 73° to its shortest bond (to Sb)", "contact_hyperfine_field_T": null}, "Sb2": {"isomer_shift_mm_per_s": -0.19, "quadrupole_coupling_mm_per_s": 4.31, "Vzz_1e21_V_per_m2": -9.82, "asymmetry": 0.06, "Vzz_axis": "along c", "contact_hyperfine_field_T": null}, "Sb3": {"isomer_shift_mm_per_s": 0.27, "quadrupole_coupling_mm_per_s": 2.91, "Vzz_1e21_V_per_m2": -6.64, "asymmetry": 0.4, "Vzz_axis": "at 56° to its shortest bond (to V)", "contact_hyperfine_field_T": null}, "Sb4": {"isomer_shift_mm_per_s": -0.31, "quadrupole_coupling_mm_per_s": 9.35, "Vzz_1e21_V_per_m2": -21.3, "asymmetry": 0.79, "Vzz_axis": "at 46° to its shortest bond (to V)", "contact_hyperfine_field_T": null}}, "mean_isomer_shift_mm_per_s": -0.11}, "ground_state": {"method": "r²SCAN", "program": "dft", "energy_above_hull_meV_per_atom": 51, "magnetic_order": "antiferromagnetic", "kind_of_order_is_decided_in_this_method": false}, "notes_on_the_results": {"notes": ["At Sb1 the calculation gives a contact hyperfine field of size 6.6 T.", "At Sb2 the calculation gives a contact hyperfine field of size 5.0 T.", "At Sb3 the calculation gives a contact hyperfine field of size 0.7 T.", "At Sb4 the calculation gives a contact hyperfine field of size 0.6 T.", "By Löwdin's projections, Sb1's valence shell holds 1.61 s and 3.31 p electrons, of which the p orbital along the axis of Vzz holds 1.24 electrons, and the two across it 1.03 each on average; Sb2's valence shell holds 1.67 s and 3.43 p electrons, of which the p orbital along the axis of Vzz holds 1.20 electrons, and the two across it 1.12 each on average; Sb4's valence shell holds 1.64 s and 3.35 p electrons, of which the p orbital along the axis of Vzz holds 1.26 electrons, and the two across it 1.04 each on average. These counts move charge from anions to cations, so they compare only between sites with like neighbours, and to about 0.03 electron. In our tests such counts followed large changes of a gradient, but not always those of about 10%. In a few test crystals an s electron was worth about −19 mm/s of shift, and a p electron +1.", "The remaining notes are on the crystal's structure and ground state.", "The magnetic order is undecided, since the lowest states are too close to rank with confidence. Only some starts reach its moments, and DFT often gives such a metal moments that the real one lacks, so this one's may not be real."]}, "run_times": {"this_property": ["r²SCAN single point with electric field gradients, 2 runs (12 atoms, spin-polarised): 2.6 min (360 k-points) and 4.1 min (768 k-points) on 16 vCPUs (AMD EPYC).", "r²SCAN single point (12 atoms, 432 k-points, spin-polarised): 4.0 min on 16 vCPUs (AMD EPYC).", "Together these used 2.9 vCPU-hours."]}}